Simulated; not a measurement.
{"formula": "HfTi3Se", "space_group": "Pnma", "property": "pair of antisites", "of": {"defect": "Hf and Ti on each other's sites", "charge": 0}, "method": {"name": "r²SCAN supercell, relaxed in a fixed cell", "program": "dft", "known_error": "It wasn't checked against measurement; in our tests larger cells changed it by up to 0.52 eV, and may change it by more where the two atoms aren't neighbours or leave their sites."}, "notes": ["Two nearby atoms of unlike elements, from among Hf and Ti, were exchanged in an antiferromagnetic supercell of 80 atoms that repeats every 11.1 Å, and all atoms were relaxed in the fixed cell.", "An element's sites are numbered in the order in which the structure lists them.", "The values leave out spin–orbit coupling.", "The remaining notes are on the crystal's structure and ground state.", "r²SCAN can give a metal moments that are too large, or that the real one lacks, and can choose the wrong order."], "caution": "The crystal's structure or ground state is in some doubt; see the notes after the results.", "values": {"energy_to_exchange_two_nearby_atoms_eV": 0.64}, "structure": {"cell": {"a": 8.711, "b": 3.428, "c": 11.802}, "sites": [["Hf", "4c", 0.1554, 0.25, 0.0027], ["Ti", "4c", 0.0626, 0.25, 0.4158], ["Ti", "4c", 0.3291, 0.25, 0.2931], ["Ti", "4c", 0.4244, 0.25, 0.7194], ["Se", "4c", 0.1523, 0.25, 0.6275]], "relaxed_in": "r²SCAN", "starting_structure": "a calculated one from the Alexandria database"}, "ground_state": {"method": "r²SCAN", "program": "dft", "energy_above_hull_meV_per_atom": 50, "magnetic_order": "antiferromagnetic"}, "notes_on_the_results": {"notes": ["The cheapest pair is Hf–Ti2 (3.01 Å), whose exchange takes 0.64 eV.", "The mean distance to the atoms that were nearest to each site goes from 2.91 to 2.87 Å with Ti on Hf's site (1 Ti, 1 Hf and 2 Se, which end at 2.70 to 3.05 Å) and from 2.69 to 2.77 Å with Hf on Ti2's site (3 Ti and 2 Se, which end at 2.68 to 2.83 Å).", "The exchanged atoms' moments: Ti +0.4 μB, against +0.1 on its own site. Each is counted in a sphere whose size follows the atom's shortest bond, so part of a change can come from that. It has a net moment of 0.15 μB.", "A learned potential (PET-OMat) gave DFT its first guesses, and found no other low minimum by pushing the atoms around this pair, leaving aside any in which it goes back. Also relaxed: Hf–Ti2 (3.02 Å), at the same energy; Hf–Ti3 (3.15 Å), 0.03 eV higher; Hf–Ti3 (3.31 Å), 0.10 eV higher; Hf–Ti1 (3.16 Å), 0.20 eV higher. Part of that comparison is only on the relaxation's coarser k-points.", "The remaining notes are on the crystal's structure and ground state.", "In its magnetic order, a distortion shifts atoms by up to 0.01 Å, which is averaged out in the structure that is given."]}, "run_times": {"this_property": ["The learned potential PET-OMat, relaxations of a supercell with an antisite pair (80 atoms, 5 defect positions): 33 s on 16 vCPUs (AMD EPYC).", "r²SCAN relaxation in a fixed cell, 6 runs (80 atoms, 12 k-points, spin-polarised): from 4.7 min (4 steps) to 15 min (6 steps) on 16 vCPUs, summing to 54 min.", "r²SCAN single point, 12 runs (spin-polarised): from 28 s (40 atoms, 24 k-points) to 12 min (80 atoms, 12 k-points) on 16 vCPUs, summing to 92 min.", "r²SCAN single point, 4 runs (80 atoms, 120 k-points, spin-polarised): 33 to 50 min each on 32 vCPUs (Intel Xeon), summing to 2.7 h.", "Together these used 127 vCPU-hours.", "Its runs, timed or not, include those on the perfect crystal."]}}